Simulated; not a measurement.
{"formula": "P4S3", "space_group": "Pnma", "property": "relaxed structure and ground state", "method": {"name": "PBE+D3", "program": "dft", "in_general": "The crystal is relaxed with density functional theory in a plane-wave PAW code, using PBE+D3, with spin. That is PBE, a GGA functional, with the D3(BJ) correction for dispersion forces. DFT starts from a learned potential's guess (PET-MAD or PET-OMat) where that lies near the starting structure, and from the starting structure too where the guess goes far. A few collinear magnetic orders are tried wherever a moment survives, and the relaxation keeps the starting symmetry unless such an order lowers it. All this is at 0 K, for perfectly ordered crystals, without zero-point energy, spin–orbit coupling or a Hubbard U."}, "values": {"volume_Å3_per_atom": 23.15, "density_g_per_cm3": 2.26, "formation_energy_eV_per_atom": -0.11, "band_gap_eV": 2.25, "least_direct_gap_eV": 2.26, "magnetic_order": "none"}, "structure": {"cell": {"a": 10.27, "b": 9.412, "c": 13.411}, "sites": [["P", "4c", 0.0184, 0.25, 0.0035], ["P", "4c", 0.0841, 0.25, 0.2457], ["P", "4c", 0.2193, 0.25, 0.6816], ["P", "4c", 0.4646, 0.25, 0.971], ["P", "8d", 0.052, 0.1306, 0.7512], ["P", "8d", 0.2401, 0.1301, 0.1621], ["S", "4c", 0.1708, 0.25, 0.5287], ["S", "4c", 0.4268, 0.25, 0.3545], ["S", "8d", 0.0669, 0.5779, 0.3709], ["S", "8d", 0.1505, 0.0789, 0.026]], "relaxed_in": "PBE+D3", "starting_structure": "a calculated one from the Materials Project", "before_relaxation": {"space_group": "Pnma", "cell": {"a": 10.702, "b": 9.864, "c": 14.258}, "sites": [["P", "4c", 0.0228, 0.25, 0.0097], ["P", "4c", 0.0797, 0.25, 0.2358], ["P", "4c", 0.208, 0.25, 0.6789], ["P", "4c", 0.4683, 0.25, 0.965], ["P", "8d", 0.048, 0.137, 0.7428], ["P", "8d", 0.2301, 0.1366, 0.16], ["S", "4c", 0.1651, 0.25, 0.5357], ["S", "4c", 0.4315, 0.25, 0.3595], ["S", "8d", 0.0634, 0.5868, 0.3724], ["S", "8d", 0.1475, 0.0875, 0.0318]]}}, "notes_on_the_results": {"notes": ["Relaxed P₄S₃: space group Pnma, 56 atoms in the primitive cell, 23.15 Å³ per atom, 2.26 g/cm³", "Neighbours: P1 and P4 have 3 S at 2.12 to 2.13 Å. P2, P3, P5 and P6 have 1 S at 2.10 to 2.11 Å and 2 P at 2.25 to 2.26 Å. S1, S2, S3 and S4 have 2 P at 2.10 to 2.13 Å (103 to 104° apart).", "The strongest bonds, judged by their lengths, form separate P₄S₃ groups, and the shortest contact between those is P–S at 3.41 Å.", "DFT ends in this structure both from the starting structure and from a learned potential's guess.", "Formation energy: −0.110 eV per atom, from black P (space group Cmce; measured enthalpies usually start from red P or else from white P, which lies higher) and orthorhombic S₈ (space group Fddd).", "Magnetism: no moments survive from a start with parallel spins.", "Band gap (PBE+D3): 2.25 eV, indirect, from the zone-boundary point k = (0, 0.5, 0) to a point near k = (0, 0.31, 0). At their nearest, the two edges' k-points lie 0.13 Å⁻¹ apart. The least direct gap is 2.26 eV, at a point near k = (0, 0.39, 0). Here k is in the reciprocal axes of the conventional cell."]}, "run_times": {"this_calculation": ["The learned potential PET-MAD, first guess at the structure, which DFT may not use (56 atoms): 13 s on 4 vCPUs (Intel Xeon).", "PBE+D3 single point, 2 runs (56 atoms, 8 k-points, spin-polarised): 12 to 13 s each on 16 vCPUs (AMD EPYC).", "PBE+D3 relaxation, 5 runs (56 atoms): from 9 s (8 k-points, 2 steps) to 27 s (8 k-points, 11 steps) on 16 vCPUs (AMD EPYC), summing to 83 s.", "PBE+D3 single point with band energies, 4 runs (56 atoms, 8 k-points): from 9 s (bands at 8 k-points) to 32 s (bands at 20 k-points) on 16 vCPUs (AMD EPYC), summing to 80 s.", "s-dftd3, D3 dispersion energies at several volumes (56 atoms): 1 s on 4 vCPUs (Intel Xeon).", "Together these used 51 vCPU-minutes."]}}